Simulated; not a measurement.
{"step": "Me-amd* + NH3* → HMe-amd* + NH2*", "abbreviations": {"HMe-amd": "N,N'-dimethylacetamidine, C4H10N2", "Me-amd": "N,N'-dimethylacetamidinate, C4H9N2"}, "face": "Ru(0001)", "about": "Part of a network of reactions for the thermal atomic layer deposition of Ru on itself. The slab was cut from the crystal at rev-vdW-DF2's lattice (a = 2.711, c = 4.276 Å), and is 6.4 Å thick, with its lowest 50% of atoms held. In rev-vdW-DF2's tests of this slab with Cl, CO and an adatom, a finer k-mesh than the energies' moved an energy of adsorption by up to 0.01 eV (0.5%), a wider cell (where the site was the same) by 0.01 eV (0.6%), and more held layers by 0.07 eV (3.3%), where the percentages are of those energies' mean size.", "method": "Plane-wave PAW DFT in our DFT code. rev-vdW-DF2 made the structures and vibrations, from starts that learned potentials proposed, and r²SCAN+rVV10, optB88-vdW and RPBE are single points on those structures. optB88-vdW is close kin to rev-vdW-DF2, so their agreement shows little, and RPBE has no dispersion, so it binds large fragments too weakly. A star marks what is adsorbed. Each fragment is alone in its cell on a clean face, where a film that grows is crowded and rough. Energies are electronic, with no zero-point energy unless they say so. The slab is Ru64, with its lowest 32 atoms held, in a cell of 1.02 nm² by 25 Å, with a dipole correction. Its k-mesh is 2×2 shifted for structures and 3×3 shifted for energies, which are extrapolated from a Gaussian smearing of 0.2 eV. Each energy had a search for lower electronic states. rev-vdW-DF2's also tested for a magnet, and the other methods have spin only where it found one. Wavenumbers are with the slab held still, so by the reduced mass the stretch of a bond to one of its atoms is too low, by up to about half where that atom is much the lighter. Reactants and products are each at their lowest found, and apart, from runs that aren't among those timed here. Atoms count as bonded within 1.22 times the sum of their covalent radii plus 0.1 Å, and hollows of different stacking aren't told apart.", "search": "The learned potential PET-MAD began 18 scans and 40 guesses with the bonds half made, and refined the lowest, which it also tried at 24 other places. Another learned potential climbed from 32 copies of the lowest tops. DFT tried 4 of the lowest paths, and a lower one may exist. Moves between sites and conformers are taken to be faster than the step. One calculator jumped between all these structures, which is the likely cause of any warning on its trajectory's energy.", "known_errors": ["Against 15 barriers of small molecules on Ru, Rh, Ir and NiAl, derived from measurements (three are those of functionals that match molecular beams, one of them RPBE), the mean absolute error was 0.41 eV (46% of the mean size) in rev-vdW-DF2, 0.50 (55%) in r²SCAN+rVV10, 0.35 (39%) in optB88-vdW and 0.16 (18%) in RPBE. On average rev-vdW-DF2 put the 7 from the gas 0.56 eV (77%) too low, the 5 splittings on the surface 0.29 eV (31%) too low and the 3 recombinations 0.28 eV (22%) too high. In rev-vdW-DF2, 29 differences between them of over 0.2 eV (0.87 on average) were 58% off, and 86% had the right sign. So rev-vdW-DF2 missed our pass mark (0.2 eV and 25%, with differences under 50% off and 85% right in sign). RPBE met it. Trends between faces are barely tested. No measured case had a halogen, a precursor or a large ligand, or was on Mo or a silicide.", "A random 162 steps were searched again on PET-MAD alone, about three times as hard and from another seed. In rev-vdW-DF2 its top was over 0.1 eV lower (about 14% of a typical barrier) in 24, and that much higher in 11. Only 10 of the lower ones were converged saddles that lead to the products, and those were at most 0.5 eV lower.", "As a test of the program alone, VASP made r²SCAN+rVV10 single points on the same structures for 1099 steps of smaller fragments without spin. Its barriers differed from our DFT code's by a mean 0.004 eV (0.6% of their mean size), and by at most 0.03."], "outcome": "The top is a saddle that was converged on DFT's forces, with a negative curvature along its mode. DFT relaxations from its two sides gave the structures before and after it. Those could stop at 0.05 eV/Å, so either may be a shelf and no true minimum.", "top_above_the_reactants_eV": {"rev-vdW-DF2": 0.74, "r²SCAN+rVV10": 0.78, "optB88-vdW": 0.78, "RPBE": 1.0, "range": "0.26 eV, 32% of their mean size (0.04 eV without RPBE)"}, "reaction_energy_eV": {"rev-vdW-DF2": 0.17, "r²SCAN+rVV10": 0.17, "optB88-vdW": 0.23, "RPBE": 0.41, "range": "0.24 eV, 98% of their mean size (0.06 eV without RPBE)", "signs": "agree"}, "rates": {"about": "By transition-state theory, at kT/h over the highest in free energy of the top and the two sides, with no tunnelling, diffusion or count of equivalent paths. Where two fragments meet, a constant is per site, and is to be multiplied by both coverages. The adsorbate's atoms vibrate harmonically on a rigid slab, with imaginary modes and those under 50 cm⁻¹ raised to that, which understates the entropy of what is loosely bound.", "°C": [200, 300, 400], "forward": {"rev-vdW-DF2_zero_point_change_to_the_top_eV": -0.11, "rev-vdW-DF2_prefactor_over_the_top_at_300_°C_per_s": "5.0e+10", "log10_rate_constant_per_s": {"rev-vdW-DF2": [4.0, 5.2, 5.9], "r²SCAN+rVV10": [3.7, 4.8, 5.7], "optB88-vdW": [3.6, 4.8, 5.6], "RPBE": [1.3, 2.9, 4.0], "range": [2.7, 2.3, 1.9], "range_without_RPBE": [0.4, 0.4, 0.3]}}, "backward": {"rev-vdW-DF2_zero_point_change_to_the_top_eV": -0.13, "rev-vdW-DF2_prefactor_over_the_top_at_300_°C_per_s": "5.2e+12", "log10_rate_constant_per_s": {"rev-vdW-DF2": [8.0, 8.8, 9.4], "r²SCAN+rVV10": [7.6, 8.5, 9.1], "optB88-vdW": [8.1, 9.0, 9.5], "RPBE": [7.8, 8.7, 9.3], "range": [0.5, 0.5, 0.4], "range_without_RPBE": [0.5, 0.5, 0.4]}}}, "in_rev-vdW-DF2": {"apart": {"Me-amd*": "N to 2 Ru; N to 1 Ru", "NH3*": "N to 1 Ru", "HMe-amd*": "N to 2 Ru; C to 1 Ru; N to 1 Ru", "NH2*": "N to 2 Ru"}, "along_the_path": {"before": {"eV_against_the_top_on_the_structures_mesh": -0.55, "parting_N16–H17_Å": 1.03, "forming_N11–H17_Å": 2.05, "bonded": "N to 2 Ru; N to 1 Ru (×2)"}, "top": {"eV_against_the_top_on_the_structures_mesh": 0.0, "parting_N16–H17_Å": 1.48, "forming_N11–H17_Å": 1.16, "bonded": "N to 2 Ru; C to 1 Ru; N to 1 Ru (×2)"}, "after": {"eV_against_the_top_on_the_structures_mesh": -0.01, "parting_N16–H17_Å": 1.69, "forming_N11–H17_Å": 1.09, "bonded": "N to 2 Ru; C to 1 Ru; N to 1 Ru (×2)"}}, "at_the_top": {"bonds_to_the_slab_Å": {"N5–Ru(s)": [2.13, 2.16], "C6–Ru(s)": [2.26], "N11–Ru(s)": [2.12], "N16–Ru(s)": [2.1]}, "own_bonds_Å": {"C1–N5": 1.47, "N5–C6": 1.4, "C6–C7": 1.51, "C6–N11": 1.43, "N11–C12": 1.47, "N11–H17": 1.16}, "bader_charge_e": -0.58, "bader_charges_e": {"C1": 0.3, "N5": -1.02, "C6": 0.61, "C7": 0.03, "N11": -1.03, "C12": 0.3, "N16": -1.07}, "work_function_eV": {"clean": 5.3, "with_it": 3.79}, "d_band_centre_of_the_bonded_atoms_when_clean_eV": -1.46, "largest_move_of_a_slab_atom_Å": 0.19, "wavenumbers_cm-1": "363i 97 110 117 131 156 185 221 236 273 282 293 328 368 397 416 434 476 528 585 711 721 731 898 926 1005 1011 1065 1071 1084 1100 1144 1214 1266 1349 1362 1380 1393 1395 1416 1424 1431 1434 1450 1479 1628 2809 2891 2896 2913 2958 2998 3003 3015 3046 3319 3411", "structure_Å": "C1 0.00 0.00 2.70; H2 -0.76 -0.70 3.08; H3 -0.52 0.84 2.18; H4 0.55 0.45 3.55; N5 0.96 -0.63 1.78; C6 1.53 -1.85 2.18; C7 0.87 -2.67 3.26; H8 1.08 -2.26 4.26; H9 1.24 -3.71 3.23; H10 -0.22 -2.72 3.11; N11 2.96 -1.87 2.10; C12 3.68 -2.85 2.93; H13 4.75 -2.69 2.77; H14 3.44 -2.72 4.00; H15 3.45 -3.89 2.62; N16 4.32 0.37 2.14; H17 3.47 -0.84 2.25; H18 5.24 0.31 2.59; H19 3.87 1.22 2.49; Ru(s) 0.48 -1.94 0.18; Ru(s) 1.74 0.37 0.03; Ru(s) 3.16 -2.01 -0.01; Ru(s) 4.50 0.39 0.05"}}, "run_times": ["a search for a fragment's poses with the learned potential PET-MAD (79 atoms): 188 s on 16 vCPUs (AMD EPYC).", "a search for a step's saddles with the learned potential PET-MAD (83 atoms): 1,078 s on 16 vCPUs (AMD EPYC).", "rev-vdW-DF2 search for a saddle and its ends in our DFT code, with the learned potential PET-MAD choosing the steps, 2 runs (83 atoms): 275 to 573 s each on 16 vCPUs (AMD EPYC).", "rev-vdW-DF2 relaxation of a slab in our DFT code (64 atoms): 29 s on 16 vCPUs (AMD EPYC).", "rev-vdW-DF2 single point on a slab in our DFT code, with a search for lower electronic states, 3 runs (64 to 83 atoms): 18 to 337 s each on 16 vCPUs (AMD EPYC).", "r²SCAN+rVV10 single point on a slab in our DFT code, with a search for lower electronic states, 2 runs (64 to 83 atoms): 115 to 145 s each on 16 vCPUs (AMD EPYC).", "optB88-vdW single point on a slab in our DFT code, with a search for lower electronic states, 2 runs (64 to 83 atoms): 35 to 52 s each on 16 vCPUs (AMD EPYC).", "RPBE single point on a slab in our DFT code, with a search for lower electronic states, 2 runs (64 to 83 atoms): 31 to 38 s each on 16 vCPUs (AMD EPYC).", "searches for saddles and their ends with a learned potential, and not DFT (83 atoms): 15 s on one shared H100.", "rev-vdW-DF2 force constants of an adsorbate by finite differences in our DFT code, 4 runs (83 atoms): 320 to 620 s each on 16 vCPUs (AMD EPYC)."]}